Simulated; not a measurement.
{"formula": "CaBi4", "space_group": "C2/c", "property": "orbital make-up of the electronic states", "method": {"name": "r²SCAN+rVV10, with Löwdin's projections of the states", "program": "our DFT code", "known_error": "In our tests on 61 crystals, our DFT code and VASP agreed within 0.05 eV on a centre and 1 point on a share nine times in ten, but another choice of orbitals often changes a share by 10 to 60% of itself, and typically moves a centre by 0.1 eV, or by 0.3 for an early metal's d and 0.7 for a metal's p."}, "notes": ["Our DFT code projects the states on free atoms' orbitals, made orthogonal by Löwdin's method, and our own script averages over energy, so counts and shares are approximate.", "A shell's centre is the mean energy of the middle 80% of its filled states, over all its element's atoms, and its marks are the means around their 10% and 90% points. Its count includes its share of the bonds, so a formally empty shell has one too.", "Energies are from the Fermi level, and states are counted down to −17 eV. A shell may have gaps between its marks, so its centre is a mean and needn't be a level. Weight in a distant band can pull a mark far out, and the centre too.", "Densities of states are of both spins, and are converged to about 5%, except beside narrow peaks and in dips. Those at the Fermi level are averaged over about 0.1 eV, so beside a steep edge they take in its tail.", "The rest of the states lies in shells that aren't named, such as most elements' outer s, or in no orbital, as between the atoms. Most metals' empty p shells aren't projected on, so their neighbours' counts and shares take in part of that weight.", "The empty d shell of Ca is projected on for the shares, and not for the counts.", "The d shell of Ca is wide enough to take in part of the neighbours' states, so its weight at the Fermi level can be too high.", "These states are calculated without spin–orbit coupling, which would split Bi 6p."], "structure": {"cell": {"a": 11.608, "b": 6.822, "c": 8.316, "beta": 104.63}, "sites": [["Ca", "4e", 0, 0.1264, 0.25], ["Bi", "8f", 0.0784, 0.3435, 0.9317], ["Bi", "8f", 0.2349, 0.1226, 0.6452]], "relaxed_in": "r²SCAN+rVV10", "starting_structure": "a calculated one from the Alexandria database"}, "values": {"filled_shells": {"Bi 6s": {"electrons_per_atom": 1.9, "centre_eV": -10.9, "lower_mark_eV": -12.7, "upper_mark_eV": -6.7}, "Bi 6p": {"electrons_per_atom": 3.4, "centre_eV": -2.66, "lower_mark_eV": -6.2, "upper_mark_eV": -0.7}}, "states_at_the_fermi_level_per_eV_per_atom": 0.39, "mean_states_per_eV_per_atom_in_ranges_from_the_fermi_level": {"−1.5 to 0 eV": 0.51, "−0.3 to 0 eV": 0.43, "0 to 0.3 eV": 0.36, "0 to 1.5 eV": 0.51}, "shares_at_the_fermi_level_percent": {"Bi 6p": 79, "Ca 3d": 10, "Bi 6s": 7, "the rest": 5}, "states_at_the_fermi_level_per_eV_per_atom_of_its_element": {"Ca 3d": 0.19, "Bi 6s": 0.033, "Bi 6p": 0.38}}, "ground_state": {"method": "r²SCAN+rVV10", "program": "our DFT code", "energy_above_hull_meV_per_atom": 78, "magnetic_order": "none"}, "notes_on_the_results": {"notes": ["Within 1.5 eV of the Fermi level the density of states, per eV and atom and averaged over about 0.1 eV, is highest (0.73) at −1.45 eV. Within 1.5 eV of the Fermi level it is lowest (0.32) at +0.40 eV.", "The remaining notes are on the crystal's structure and ground state.", "The crystal's relaxation began in space group P-1 with 10 atoms in the primitive cell, and ended within 0.03 Å of the higher symmetry of space group C2/c."]}, "run_times": {"this_property": ["Our DFT code, r²SCAN+rVV10 single point with density of states, 2 runs (10 atoms, 180 k-points, 968-point k-mesh for the density of states): 65 to 73 s each on 16 vCPUs (AMD EPYC).", "Of these, the runs added for the analysis of the shells (methods run: r²SCAN+rVV10) used 17 vCPU-minutes.", "Of these, the runs added for the analysis of the Fermi level (methods run: r²SCAN+rVV10) used 19 vCPU-minutes.", "A calculation may also rest on runs that weren't added for it."]}}